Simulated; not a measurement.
{"formula": "Al2VO(BO3)2", "space_group": "R32", "property": "magnetic ground state among collinear orders", "method": {"name": "r²SCAN+U (U = 1 eV on V)", "program": "dft", "known_error": "On oxides and halides with a U in our tests, it told rightly whether a magnet has a net moment or is an antiferromagnet in 158 of 184, missed measured ordered moments by 0.3 μB on average, and gave an order to 10 of 11 that really have none. Its competing phases and elements may have used one too. Put on one zero, their energies agreed within 0.13 meV per atom in nine of ten, but about one magnetic run in fifty ended in another state."}, "notes": ["The moments are spins alone, and a site's is that within a sphere whose radius is about 0.4 of its atom's shortest bond.", "In our tests on oxides, the gap in r²SCAN with a U missed measured ones by 0.5 eV on average, and was about as often too wide as too narrow.", "The nearest spins form triangles, whose three spins can't all be opposed. So a non-collinear order, which this search leaves out, may be lower."], "caution": "Some of these results are doubtful; see the notes after them.", "values": {"magnetic_order": "antiferromagnetic", "kind_of_order_is_decided_in_this_method": true, "net_moment_μB_per_formula_unit": 0.0, "site_moments_μB": {"V": [2.33, -2.33]}, "list_of_orders": [{"order": "the ground state's order (spins opposed in 2/3 of the V–V pairs at 4.68 Å and 1/3 at 8.10 Å)", "energy_meV_per_magnetic_atom": -3.4}, {"order": "spins opposed in 2/3 of the V–V pairs at 4.68 Å and 2/3 at 8.10 Å", "energy_meV_per_magnetic_atom": -3.3}, {"order": "spins opposed in none of the V–V pairs at 4.68 Å and all at 8.10 Å", "energy_meV_per_magnetic_atom": 0.0}, {"order": "parallel spins", "energy_meV_per_magnetic_atom": 0}]}, "structure": {"cell": {"a": 4.676, "c": 22.91}, "sites": [["Al", "6c", 0, 0, 0.4269], ["V", "3a", 0, 0, 0], ["B", "6c", 0, 0, 0.2704], ["O", "3b", 0, 0, 0.5], ["O", "18f", 0.0063, 0.7102, 0.2713]], "relaxed_in": "r²SCAN+U (U = 1 eV on V)", "starting_structure": "a calculated one from the Open Quantum Materials Database"}, "ground_state": {"method": "r²SCAN+U", "program": "dft", "energy_above_hull_meV_per_atom": 89}, "notes_on_the_results": {"notes": ["By their coarse meshes of k-points, the list's energies can be several meV off.", "Spins are opposed in 2/3 of the V–V pairs at 4.68 Å. The spins form alternating (101) layers, 4.0 Å apart.", "This is the lowest state found from five collinear starts. The list's distances and energies, per V, are from rougher runs with fewer k-points, on the structure relaxed from parallel spins. With the full k-points, and relaxed only where that promised a gain, this state lies 3.3 meV per V below parallel spins. Relaxing this order promised next to no gain, so its structure is the one to which the parallel start relaxed. The list leaves out the state without moments, which lies at +3133."]}}